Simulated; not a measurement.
{"formula": "Al5Sb3Se3", "space_group": "Pmm2", "property": "Pockels effect", "method": {"name": "r²SCAN perturbation theory for χ⁽²⁾, the Raman tensors and the Born charges, and r²SCAN+rVV10 finite displacements for the vibrations at Γ, in a clamped cell at 0 K and at low optical frequency", "program": "The DFT code, with our own scripts for combining those by Veithen, Gonze and Ghosez's formula", "known_error": "In our tests on three crystals whose gaps in r²SCAN are under 1.5 eV, CdSe's r was 0.9 times the measured one, GaAs's 1.4 times, and CuCl's had the wrong sign."}, "notes": ["r is in Voigt's notation, with x, y and z along a, b and c. Symmetry gives the entries that aren't listed, and all change sign in the inverted crystal.", "Each largest value is over all polarisations of the light and directions of the field. The field's sense, which isn't given, is the one that makes r positive, and its parts' signs follow that.", "A field E changes the refractive index n by −n³rE/2.", "The values leave out spin–orbit coupling.", "The remaining notes are on the crystal's structure and ground state.", "Without spin–orbit coupling, a narrow gap in r²SCAN+rVV10 of a compound of Sb, Te, Hg or Tl can be too wide as well as too narrow."], "structure": {"cell": {"a": 4.148, "b": 12.417, "c": 5.975}, "sites": [["Al", "1a", 0, 0, 0], ["Al", "2g", 0, 0.3501, 0.0463], ["Al", "2h", 0.5, 0.1816, 0.5038], ["Sb", "1c", 0.5, 0, 0.2687], ["Sb", "2g", 0, 0.1823, 0.7712], ["Se", "1b", 0, 0.5, 0.8143], ["Se", "2h", 0.5, 0.3457, 0.284]], "relaxed_in": "r²SCAN+rVV10", "starting_structure": "a calculated one from the Alexandria database"}, "values": {"largest_r_pm_per_V": 1.92, "largest_n3r_pm_per_V": 39.7, "largest_n3r_over_the_permittivity_along_the_field_pm_per_V": 3.99, "of_the_largest_r": {"light_polarised": "at θ = 54° from z and φ = 0° from x", "field": "at θ = 49° from z and φ = 0° from x", "electrons_part_pm_per_V": 2.39, "ions_part_pm_per_V": -0.47, "clamped_permittivity_along_the_field": 10.1, "vibrations_that_give_most": [{"frequency_cm-1": 330, "part_pm_per_V": -0.27, "kinetic_energy": "83% on Al and 17% on Sb"}, {"frequency_cm-1": 323, "part_pm_per_V": -0.26, "kinetic_energy": "82% on Al and 15% on Sb"}, {"frequency_cm-1": 240, "part_pm_per_V": -0.25, "kinetic_energy": "71% on Al and 29% on Se"}]}, "of_the_largest_n3r_over_the_permittivity": {"light_polarised": "at θ = 59° from z and φ = 0° from x", "field": "at θ = 36° from z and φ = 0° from x", "refractive_index": 2.748, "r_pm_per_V": 1.88, "electrons_part_pm_per_V": 2.31, "ions_part_pm_per_V": -0.43, "clamped_permittivity_along_the_field": 9.78, "vibrations_that_give_most": [{"frequency_cm-1": 323, "part_pm_per_V": -0.36, "kinetic_energy": "82% on Al and 15% on Sb"}, {"frequency_cm-1": 330, "part_pm_per_V": -0.2, "kinetic_energy": "83% on Al and 17% on Sb"}]}, "r_pm_per_V": {"r13": -1.64, "r42": 1.54, "r51": -1.52, "r23": 1.48, "r33": -0.54}, "electrons_parts_pm_per_V": {"r13": -1.97, "r42": 1.97, "r51": -2.0, "r23": 2.06, "r33": -0.46}, "ions_parts_pm_per_V": {"r13": 0.33, "r42": -0.43, "r51": 0.48, "r23": -0.58, "r33": -0.08}, "refractive_indices_for_light_polarised": {"along a": 2.754, "along b": 2.672, "along c": 2.731}}, "ground_state": {"method": "r²SCAN+rVV10", "program": "dft", "energy_above_hull_meV_per_atom": 48, "magnetic_order": "none"}, "notes_on_the_results": {"notes": ["The electrons' response keeps r²SCAN's own gap, which is about 1.1 eV on its k-mesh, though a mesh can miss the band edges. The cell is clamped, as above its acoustic resonances, so the part that a piezoelectric strain adds is left out.", "The product n³r is largest for about the same light and field as r."]}, "run_times": {"this_property": ["r²SCAN DFPT Raman tensors and χ⁽²⁾ with their ground state (11 atoms, 48 k-points, 364-point k-mesh for the density and further k-points of its own for the field's response): 8.2 min on 16 vCPUs (Intel Xeon).", "r²SCAN+rVV10 finite-difference Γ-point phonons with their ground state (11 atoms, 72 k-points): 83 s on 16 vCPUs (Intel Xeon).", "r²SCAN DFPT permittivity and Born charges with their ground state (11 atoms, 72 k-points, 200-point k-mesh for the density and further k-points of its own for the field's response): 38 s on 16 vCPUs (AMD EPYC).", "Together these used 2.7 vCPU-hours."]}}